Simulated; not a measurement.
{"material": "amorphous AlN", "defect": "Zn in place of Al", "method": "These results are calculated by density functional theory, in the hybrid HSE06 unless a key names another functional. The film is modelled by 6 periodic cells, with no surface, which were chosen from 12 for a low energy and a wide gap. First the learned potential PET-MAD-S 1.6 quenched them from the melt at about 100 K/ps, with springs to keep hot anions from pairing. r²SCAN then aged each by keeping whichever of over 100 local disturbances lowered it, and r²SCAN+rVV10 relaxed it to zero stress. Plain r²SCAN then relaxed its atoms once more. Each site is a random Al atom of a cell. The film only relaxes about the defect, and isn't melted or annealed with it, so an impurity that was there during growth may be bonded otherwise. Our plane-wave PAW DFT code relaxed each charge at fixed volume and spin, first in r²SCAN (500 eV) from distorted starts and from the neighbouring charges' structures, and then in HSE06 (450 eV) from the best of those, at the k-point (¼, ¼, ¼), with Γ too for the band edges. Spin–orbit coupling and zero-point motion are left out. Charged cells have Kumagai and Oba's correction, and vertical levels that of Gake et al., both in our own code, with the film's dielectric constants from perturbation theory in r²SCAN, at Γ in one to three of its cells.", "known_error": "In our tests, mostly on vacancies, H and main-group guests in oxides and nitrides, a site's thermodynamic level in HSE06 moved by 0.05 eV in VASP at the same structures (root mean square), by 0.2 in a cell four times as large, and by 0.2 with 60% more starts, which moved a mean of six sites by 0.1. Most hardly moved, and a few by 1 eV or more. Those starts moved HSE06's vertical levels by 0.4 eV, and formation energies in both HSE06 and r²SCAN by 0.2, apart from two sites in Si₃N₄. Where we compared them, HSE06's gaps of such cells lay from about 1.5 eV under measured ones (SiO₂ and AlN) to about 1 over (Nb₂O₅), so whether a level near an edge is in a real film's gap isn't settled.", "check_against_measurements": "We found no measured level of an identified defect in an amorphous nitride. In HSE06, eleven vertical levels in amorphous oxides were 0.9 eV from measured absorption, photoemission and detrapping energies (root mean square), which misses our bar of 0.6, though an absorption also has the attraction that these leave out. The error in a change was 1.2 eV, against 2.1 for predicting none. HSE06's thermodynamic levels in two silicate glasses failed against redox potentials in melts: under 80% of pairs were in order, and changes were worse than predicting none. A melt compensates each charge and these cells don't, and the errors follow the defect's charge, by about 1 eV for each unit.", "definitions": "A level is the Fermi level at which two relaxed charges are equal in energy, whatever barrier lies between them. A vertical level keeps the atoms of its first charge, and has no attraction between electron and hole. Each method's edges are its own highest filled and lowest empty levels of the same cell with nothing added. They can be tail states, and they and the film's own traps can lie on the miscoordinated atoms that a fast quench leaves. U is the level at which a charge gains an electron less that at which it loses one. It is given only at sites where every carrier is on or beside the defect, and the spin on the Zn changes in both steps with no bond between anions made or broken, so its mean needn't be the difference of the mean levels. A carrier counts as spread if under about half of it lies in a sphere of 15 atoms' volume. So small a cell can't hold a shallow, hydrogen-like state. A state with no unpaired electron is spin-restricted. Each method has its own state of each charge, which is the lowest that it found, except that one with a spread carrier has to be 0.7 eV lower to count, and one with a carrier trapped elsewhere 0.5 eV. Charges that weren't tried can be lower, as the film itself can trap further carriers. A bond is any contact within 0.45 Å of the covalent radii's sum that no third atom bridges at over 80°. Formation energies have the Fermi level at the method's own valence edge, and exchange atoms with hcp Zn and fcc Al. They leave out what the glass itself gained, where undoing the defect shows a gain. If the Zn held all the change, its formal valence would be the charge plus 3. An atom's spin or share is that in its Voronoi cell.", "charges_tried": ["0", "−1"], "site": "1 of 6", "place_angstrom": [7.0, 8.49, 8.48], "bonds_of_the_Al_that_was_there_in_r2scan": "N at 1.83, N at 1.89, N at 1.92, N at 1.97 Å", "the_host_cells_atoms_by_number_of_bonds_in_r2scan": {"Al": {"3": 3, "4": 49, "5": 2}, "N": {"3": 2, "4": 51, "5": 1}}, "structure_before_relaxing_made_from_the_r2scan_host": {"lattice_angstrom": [[10.972, -0.127, -0.09], [-0.129, 10.337, -0.141], [-0.092, -0.14, 10.443]], "positions_angstrom": {"Al1": [5.47, 5.63, 4.34], "Al2": [7.01, 1.34, 4.86], "Al3": [6.74, 2.03, 1.72], "Al4": [10.19, 6.32, 4.29], "Al5": [3.84, 8.6, 9.27], "Al6": [10.75, 4.83, 9.37], "Al7": [0.8, 8.57, 9.4], "Al8": [9.38, 4.44, 1.67], "Al9": [1.65, 6.93, 5.14], "Al10": [2.84, 5.23, 2.66], "Al11": [7.05, 6.81, 0.55], "Al12": [7.99, 4.62, 7.83], "Al13": [0.64, 9.15, 3.95], "Al14": [5.4, 4.92, 1.94], "Al15": [9.89, 7.21, 7.39], "Al16": [7.62, 1.52, 7.86], "Al17": [5.3, 0.27, 7.46], "Al18": [8.82, 9.22, 3.79], "Al19": [3.38, 9.88, 4.87], "Al20": [5.1, 5.78, 8.97], "Al21": [0.51, 3.76, 3.93], "Al22": [2.85, 6.71, 0.05], "Al23": [0.71, 2.56, 0.64], "Al24": [5.67, 0.58, 10.02], "Al25": [2.01, 1.23, 3.03], "Al26": [10.78, 9.93, 0.9], "Al27": [3.81, 2.55, 0.87], "Al28": [4.61, 7.52, 6.63], "Al29": [10.83, 4.55, 6.49], "Al30": [8.34, 4.03, 4.35], "Al31": [1.98, 2.13, 6.27], "Al32": [9.34, 7.15, -0.18], "Al33": [4.79, 7.89, 2.25], "Al34": [5.08, 0.34, 2.57], "Al35": [6.36, 3.67, 9.68], "Al36": [7.57, 9.3, 1.2], "Al37": [2.52, 3.76, 8.76], "Al38": [2.58, 9.75, 1.14], "Al39": [0.64, 7.19, 1.79], "Al40": [4.37, 2.76, 3.86], "Al41": [7.81, 6.54, 2.83], "Al42": [3.14, 4.66, 5.68], "Al43": [10.6, 0.41, 8.47], "Al44": [9.1, 2.41, 10.29], "Al45": [0.74, 9.64, 6.51], "Al46": [8.67, 9.6, 6.28], "Al47": [2.26, 6.15, 7.94], "Al48": [7.73, 6.75, 5.73], "Al49": [2.4, 0.83, 9.16], "Al50": [5.85, 8.85, 4.79], "Al51": [9.99, 1.54, 5.62], "Al52": [9.47, 1.6, 2.7], "Al53": [5.18, 3.38, 6.76], "N54": [8.71, 6.1, 1.23], "N55": [3.77, 8.3, 0.71], "N56": [3.51, 0.99, 1.84], "N57": [4.13, 0.13, 9.01], "N58": [1.88, 8.89, 5.3], "N59": [8.19, 7.98, 7.05], "N60": [5.94, 7.04, 5.39], "N61": [6.19, 1.79, 6.59], "N62": [10.28, 0.98, 10.23], "N63": [6.8, 0.02, 8.61], "N64": [6.06, 4.54, 7.99], "N65": [1.33, 0.89, 7.56], "N66": [0.32, 3.02, 5.7], "N67": [9.24, 0.91, 7.22], "N68": [8.5, 4.9, 6.07], "N69": [7.76, 8.08, 10.09], "N70": [6.0, 5.39, 0.2], "N71": [1.4, 10.07, 10.19], "N72": [8.68, 7.36, 4.2], "N73": [1.93, 4.93, 4.28], "N74": [0.96, 4.72, 8.14], "N75": [0.52, 7.38, 3.55], "N76": [1.17, 9.91, 2.4], "N77": [2.24, 7.64, 8.94], "N78": [10.5, 3.85, 0.26], "N79": [7.4, 9.87, 4.85], "N80": [2.93, 1.44, 4.68], "N81": [0.0, 6.48, 6.11], "N82": [4.41, 6.22, 2.89], "N83": [2.27, 2.5, 10.09], "N84": [6.92, 4.95, 3.31], "N85": [10.84, 8.04, 0.34], "N86": [8.68, 2.14, 4.41], "N87": [3.38, 5.31, 9.24], "N88": [8.44, 2.71, 1.56], "N89": [4.63, 9.35, 6.15], "N90": [3.94, 3.73, 2.26], "N91": [9.92, 4.64, 3.47], "N92": [5.26, 7.59, 8.43], "N93": [9.4, 5.9, 8.72], "N94": [4.79, 4.11, 5.09], "N95": [5.9, 1.79, 3.42], "N96": [3.23, 3.27, 7.09], "N97": [8.01, 3.02, 8.94], "N98": [3.1, 6.41, 6.32], "N99": [10.26, 9.9, 5.0], "N100": [9.12, 10.03, 2.12], "N101": [0.51, 2.34, 2.6], "N102": [4.54, 9.26, 3.49], "N103": [6.39, 0.22, 1.23], "N104": [1.79, 5.93, 1.28], "N105": [6.67, 7.82, 2.07], "N106": [5.6, 2.51, 0.18], "N107": [10.71, 8.84, 7.85], "Zn108": [7.0, 8.49, 8.48]}}, "gap_in_hse06_ev": 3.72, "gap_in_r2scan_ev": 2.96, "levels": [{"charges": "0/−1", "above_valence_edge_in_hse06_ev": 0.88, "below_conduction_edge_in_hse06_ev": 2.85, "above_valence_edge_in_r2scan_ev": 0.4, "notes_on_hse06": ["Here a carrier lies mainly on the film's atoms beyond the defect's first neighbours at charge 0, in a trap that the film has anyway or that the defect made."]}], "states_in_hse06": [{"charge": "0", "unpaired_electrons": 1, "carriers": "some trapped elsewhere in the film", "lowest_of_the_charges_tried_at_fermi_levels": "below 0.88 eV", "formation_energy_in_r2scan_ev": 4.42, "bonds_of_the_added_Zn": "N at 1.94, N at 2.04, N at 2.04, N at 2.09 Å", "atoms_with_most_spin": [{"atom": "N71", "spin": 0.69, "from_the_added_atom_angstrom": 5.9, "bonds": "Al at 1.82, Al at 1.84, Al at 1.86 Å"}], "other_minima": [{"uncorrected_energy_over_this_in_hse06_ev": 0.5, "unpaired_electrons": 1, "carriers": "on or beside the defect"}], "unpaired_electrons_tried_in_either_method": [1], "starts": {"HSE06": 3, "r²SCAN": 10}, "largest_force_ev_per_angstrom": 0.025, "relaxed_positions_of_atoms_that_moved_over_0.15_angstrom": {"Al26": [10.59, 9.86, 1.04], "N62": [10.43, 0.88, 10.27], "N71": [1.58, 10.01, 10.05]}}, {"charge": "−1", "unpaired_electrons": 0, "lowest_of_the_charges_tried_at_fermi_levels": "above 0.88 eV", "formation_energy_in_r2scan_ev": 4.82, "correction_included_in_hse06_ev": 0.17, "bonds_of_the_added_Zn": "N at 1.94, N at 2.04, N at 2.04, N at 2.10 Å", "unpaired_electrons_tried_in_either_method": [0], "starts": {"HSE06": 1, "r²SCAN": 8}, "largest_force_ev_per_angstrom": 0.026, "relaxed_positions_of_atoms_that_moved_over_0.15_angstrom": {"N63": [6.79, 0.17, 8.64]}}]}